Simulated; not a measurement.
{"formula": "RbPb2F5", "space_group": "Immm", "property": "relaxed structure and formation energy", "method": {"name": "r²SCAN", "program": "dft", "known_error": "On oxides and halides in our tests, it missed measured formation enthalpies by 0.07 eV per atom and volumes by 1% on average. Its competing phases and elements may have used any of our builds. Put on one zero, their energies agreed within 0.13 meV per atom in nine of ten, but about one magnetic run in fifty ended in another state."}, "notes": ["A learned potential took the relaxation's first steps, and DFT finished it. No distortion of lower symmetry was looked for, except any that an order of spins or orbitals brings, so the crystal may be unstable against one.", "The values with spin–orbit coupling rest on a further run, with no atom moved. All the others leave it out. In our tests on four compounds of Pb, formation energies lay 0.12 eV per atom below measured enthalpies on average without the coupling, and 0.03 below with it.", "The hull is built from a list of measured and predicted phases of these elements, in the same method. Most of those were relaxed by a learned potential and then loosely by DFT, which in a few left the potential's cell as it was.", "Without spin–orbit coupling, which lowers free atoms of Tl, Pb, Bi and Po, the cohesive energy is too high.", "A label such as F1 counts that element's sites, in the structure's order.", "The formation energy is relative to bcc Rb, fcc Pb and F₂ molecules.", "Our list of phases has no other structure of this formula, so none was compared.", "Without spin–orbit coupling, the gap in r²SCAN of a halide of Tl or Pb is typically about 10% too narrow.", "With spin–orbit coupling a gap in r²SCAN is usually too narrow, so it needn't be nearer the real one than the gap without."], "structure": {"cell": {"a": 3.695, "b": 6.33, "c": 12.771}, "sites": [["Rb", "2a", 0, 0, 0], ["Pb", "4j", 0.5, 0, 0.3207], ["F", "2d", 0.5, 0, 0.5], ["F", "8l", 0, 0.2579, 0.3514]], "relaxed_in": "r²SCAN", "before_relaxation": {"source": "a calculated one from the Alexandria database", "space_group": "Immm", "cell": {"a": 3.792, "b": 6.391, "c": 13.014}, "sites": [["Rb", "2a", 0, 0, 0], ["Pb", "4j", 0.5, 0, 0.3205], ["F", "2d", 0.5, 0, 0.5], ["F", "8l", 0, 0.258, 0.3469]]}}, "values": {"formation_energy_eV_per_atom": -2.605, "energy_above_hull_meV_per_atom": 45, "cohesive_energy_eV_per_atom": 3.95, "band_gap_eV": 4.37, "gap_is_direct": false, "least_direct_gap_eV": 4.57, "density_g_per_cm3": 6.61, "volume_Å3_per_atom": 18.67, "magnetic_order": "none", "formation_energy_with_spin_orbit_eV_per_atom": -2.514, "band_gap_with_spin_orbit_eV": 4.06, "least_direct_gap_with_spin_orbit_eV": 4.19, "dimensions_of_bonding": 3, "is_polar": false, "nearest_neighbours_Å": {"Pb–F": 2.29, "Rb–F": 3.06}, "neighbours": {"Rb": "10 F (8 at 3.06 and 2 at 3.16 Å)", "Pb": "7 F (1 at 2.29, 4 at 2.50 and 2 at 2.68 Å)", "F1": "2 Pb at 2.29 Å (180° apart) and 2 Rb at 3.16 Å", "F2": "3 Pb (2 at 2.50 and 1 at 2.68 Å) and 2 Rb at 3.06 Å"}, "shortest_distances_of_other_pairs_Å": {"Rb–Rb": 3.69, "Pb–Pb": 3.69, "Rb–Pb": 3.91}, "lowest_mixture_of_other_formulas": [{"formula": "RbPbF3", "space_group": "Pnma", "share_of_atoms": 0.625, "formation_energy_eV_per_atom": -2.706, "structure_is_by_analogy": true}, {"formula": "PbF2", "space_group": "Fm-3m", "share_of_atoms": 0.375, "formation_energy_eV_per_atom": -2.557, "structure_is_from": "the Materials Project"}], "energy_above_that_mixture_meV_per_atom": 45}, "notes_on_the_results": {"notes": ["Through its 7 F, Pb shares edges with 6 Pb, and a corner with 1 Pb. That count leaves out Rb.", "The relaxed crystal is itself among the listed phases, one from Alexandria.", "No moments survive from a start with parallel spins.", "The band gap is indirect, from a point near k = (0.36, 0.03, 0.06) to a point near k = (0, 0.28, 1). The least direct gap lies at the zone-boundary point k = (0.5, 0, 0.5). Here k is in the reciprocal axes of the conventional cell."]}, "run_times": {"relaxation_and_ground_state": ["The learned potential PET-MAD, first guess at the structure, which DFT may not use (8 atoms): 14 s on 4 vCPUs (Intel Xeon).", "r²SCAN single point, 2 runs (8 atoms): 3 s (48 k-points) and 6 s (60 k-points, spin-polarised) on 4 vCPUs (AMD EPYC).", "r²SCAN relaxation (8 atoms, 60 k-points, 7 steps): 9 s on 4 vCPUs (AMD EPYC).", "r²SCAN relaxation (8 atoms, 240 k-points, 3 steps): 11 s on 16 vCPUs (Intel Xeon).", "r²SCAN single point with band energies, 3 runs (8 atoms, 60 k-points): from 5 s (bands at 10 k-points) to 10 s (bands at 98 k-points) on 4 vCPUs (AMD EPYC), summing to 21 s.", "r²SCAN+SOC single point with band energies (8 atoms, 48 k-points, bands at 11 k-points): 6 s on 4 vCPUs (AMD EPYC).", "r²SCAN+SOC single point with band energies (8 atoms, 48 k-points, with a search for the band edges over many further k-points): 9 s on 16 vCPUs (Intel Xeon).", "Together these used 9.3 vCPU-minutes."]}}